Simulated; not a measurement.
{"formula": "NiI2", "space_group": "R-3m", "property": "the electronic and static permittivities, Born charges and optical vibrations at Γ", "method": {"name": "the dielectric response, starting from the crystal as relaxed in r²SCAN", "program": "our DFT code", "run_in": "PBEsol+U", "as_run": ["Perturbation theory here doesn't take r²SCAN with spin, so the crystal was relaxed again in PBEsol+U, with a U of 6.2 eV on Ni. Its cell is then 4.8% smaller, and its gap on the k-mesh is 1.28 eV."], "in_general": "Perturbation theory gives the electronic permittivity and Born charges, without dispersion corrections. Where it can't take the ground state's functional, the crystal is relaxed in another. Harmonic vibrations give the ions' part. Against measurements, r²SCAN's electronic permittivity was typically 5% off (HSE06's 2%), at worst 31% high or 66% low, and the top frequency 3%. Across 120 crystals, r²SCAN's static permittivity was typically 4% off below 20, and 21% above. Our DFT code gives the electrons' response and force constants. A repeat uses VASP. Our own scripts take slopes where VASP gives only forces or Berry phases, impose symmetry and sum rules, find the modes, and apply Gonze and Lee's formulas.", "caveats": ["In our tests on other crystals, without a U, PBEsol's electronic permittivity was typically 10% above measurement, and more at narrow gaps."]}, "notes": ["Our DFT code calculated the response to a field and the vibrations at Γ by perturbation theory in PBEsol+U, for the relaxed crystal, in its magnetic order."], "values": {"electronic_permittivity": 6.46, "static_permittivity": 7.9, "refractive_index": 2.542, "birefringence": 0.38, "lowest_optical_vibration_at_Γ_in_cm⁻¹": 68, "highest_vibration_at_Γ_without_the_longitudinal_shift_in_cm⁻¹": 186, "highest_vibration_at_Γ_with_the_longitudinal_shift_in_cm⁻¹": 189}, "structure": {"cell": {"a": 3.958, "c": 20.625}, "sites": [["Ni", "3a", 0, 0, 0], ["I", "6c", 0, 0, 0.2591]], "relaxed_in": "r²SCAN", "starting_structure": "a calculated one from the Materials Project"}, "notes_on_the_results": {"notes": ["Perturbation theory here doesn't take r²SCAN with spin, so the crystal was relaxed again in PBEsol+U, with a U of 6.2 eV on Ni. Its cell is then 4.8% smaller, and its gap on the k-mesh is 1.28 eV. In our tests on other crystals, without a U, PBEsol's electronic permittivity was typically 10% above measurement, and more at narrow gaps.", "Electronic permittivity ε∞, with the ions held: 7.09 in the plane of a and b and 5.21 along c, with a mean of 6.46. Well below the gap and above the vibrations, the mean gives a refractive index of 2.542, and the birefringence is 0.380, with the lower index for a field along c.", "Born charges in e, as means over directions: Ni +1.61 (principal values +0.77, +2.02 and +2.02), I −0.80 (principal values −1.01, −1.01 and −0.39).", "Static permittivity, with the ions free and the cell held: 9.07 in the plane of a and b and 5.41 along c, with a mean of 7.85. Of the 1.39 that the ions add to the mean, 1.32 comes from the vibration at 155 cm⁻¹ (kinetic energy 81% Ni and 19% I). The polar vibrations' mean frequency, weighted by what each adds and taken over inverse squares, is 156 cm⁻¹.", "Optical vibrations at Γ, without the longitudinal shift, in cm⁻¹: 68 (×2), 122, 155* (×2), 186*. Those marked * are infrared-active. The lowest one's kinetic energy is 100% I, and the highest one's 81% Ni and 19% I. With the field that a long polar wave brings, the highest frequency in any direction is 189 cm⁻¹."]}, "run_times": {"this_calculation": ["Our DFT code, PBEsol+U single point (6 atoms, 64 k-points, spin-polarised): 9 s on 4 vCPUs (AMD EPYC).", "Our DFT code, PBEsol+U relaxation, 2 runs (6 atoms, spin-polarised): 23 s (64 k-points, 10 steps) and 24 s (256 k-points, 4 steps) on 4 vCPUs (AMD EPYC).", "Our DFT code, PBEsol+U single point with band energies, 5 runs (6 atoms, 256 k-points, spin-polarised): from 9 s (bands at 12 k-points) to 25 s (bands at 24 k-points) on 4 vCPUs (AMD EPYC), summing to 71 s.", "Our DFT code, PBEsol+U DFPT Γ-point phonons, permittivity and Born charges with their ground state (6 atoms, 128 k-points, 128-point k-mesh for the field's response in a reduced basis, spin-polarised): 2.3 min on 16 vCPUs (AMD EPYC).", "Together these used 46 vCPU-minutes."]}}